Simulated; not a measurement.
{"formula": "YIr2Ge2", "space_group": "I4/mmm", "property": "Bader charges", "method": {"name": "r²SCAN, with Bader's analysis of the density", "program": "our DFT code", "known_error": "In our tests on over 100 crystals, our DFT code's and VASP's mean charges of an element differed by 0.01 e in the median, and by about 0.3 e at most, in perchlorates, where our DFT code's match a calculation with all the electrons."}, "notes": ["A Bader charge is not an oxidation state: in a salt it's usually smaller, and in an alloy it also counts how the atoms share the space.", "Our own script averages the atoms' charges, and gives any maximum of the density on a bond between two like atoms of a non-metal or metalloid to those atoms.", "Electrons between the atoms, as in an electride, count as an atom's unless the density has a maximum there.", "The values leave out spin–orbit coupling."], "values": {"mean_charges_e": {"Y": 1.79, "Ir": -0.96, "Ge": 0.07}, "mean_basin_volumes_Å3": {"Y": 15.2, "Ir": 20.7, "Ge": 15.5}}, "structure": {"cell": {"a": 4.135, "c": 10.256}, "sites": [["Y", "2a", 0, 0, 0], ["Ir", "4d", 0, 0.5, 0.25], ["Ge", "4e", 0, 0, 0.3787]], "relaxed_in": "r²SCAN", "starting_structure": "a calculated one from the Alexandria database"}, "ground_state": {"method": "r²SCAN", "program": "our DFT code", "energy_above_hull_meV_per_atom": 12, "magnetic_order": "none"}, "run_times": {"this_property": ["Our DFT code, r²SCAN single point with Bader charges (5 atoms, 972 k-points): 14 s on 4 vCPUs (AMD EPYC)."]}}